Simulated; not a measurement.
{"property": "adsorption energy", "adsorbate": "Cl2", "adsorbate_name": "chlorine", "adsorbate_formula": "Cl2", "surface": "TiN(111), with a full layer of O in the places of the next N, and H on one O in three", "series": ["Adsorption of chlorinating gases on TiN(111), with a full layer of O in the places of the next N, and H on one O in three, changing the gas", "Adsorption of Cl2 on the metals, nitrides and oxides that meet in selective deposition, changing the surface", "Adsorption of Cl2 on TiN(111), changing how the surface is ended"], "definition": "The energy of the slab with one adsorbate, less those of the relaxed clean slab and the free adsorbate, so that a negative one means binding. It has no zero-point, thermal or spin–orbit term.", "method": "Plane-wave PAW DFT, with a dipole correction and Gaussian smearing of 0.2 eV, extrapolated to none. r²SCAN+rVV10 relaxed the slabs at a cutoff of 570 eV with a shifted 2×2 mesh, and their energies are single points with a shifted 3×3 mesh. rev-vdW-DF2 and vdW-DF2 each relaxed the lowest structure and its references again, with no search of its own (so a looser form may be lower in it) and with the slab scaled to its own lattice, at 510 eV (570 for vdW-DF2). The free adsorbate is in a box, at Γ with 0.01 eV of smearing. The DFT code's cutoffs are the middle of a smooth edge, and its single points have its search for lower electronic states. The slab's runs have no spin.", "slab": "The slab was cut from the bulk crystal, with 7 atomic layers, of which 4 are Ti. The lowest 3 are held at the bulk's places. A held layer of O covers its back. Its cell has 48 Ti, 36 N, 24 O and 4 H, and one adsorbate on one side, which is 1.08 per nm².", "search": "The learned potential PET-MAD with D3 and another learned potential proposed poses from 208 starts and 24 further moves. DFT took a few steps in 11 trials, and went on to relax 5. The search was for the whole molecule, and didn't look for its reactions, whose products may lie much lower. Starts were put in contact, so a barrier may lie between the gas and a structure here.", "known_errors": "This sort of face wasn't checked against measurements. On others r²SCAN+rVV10 mostly bound small adsorbates too strongly, with mean errors of 23% for atoms, radicals and CO on bare metals, 31% for other molecules there and 41% on bare conducting compounds. Against the RPA on its own structures, on Cu, Ru, Mo and TiN, r²SCAN+rVV10 bound molecules more strongly by 0.42 eV on average (44%, in 38 cases), and atoms and radicals by 0.45 eV (12%, in 17). rev-vdW-DF2 did so by 21% and 13%. In 70 random cases, two searches that were at least as thorough as this one differed by over 0.05 eV in five (by up to 1.2 eV, or about 50%), and in a sixth only one of them found a minimum with the molecule whole. So a lower structure is missed in a few per cent or more. In 25 cases, 1.3 to 2 times the area moved the energy by 0.02 eV on average (1%), and 0.19 at most. On ten metallic faces two more held layers moved CO's and O's energies by 0.06 eV on average (2%), and by 0.13 at most.", "notes": ["The full, ordered layer is an idealised ending."], "adsorption_energy_eV": {"r²SCAN+rVV10": -0.49, "rev-vdW-DF2": -0.46, "vdW-DF2": null}, "why_null": {"vdW-DF2": "It didn't keep this form in that functional. It is split into 2 × HCl (with H from the slab, with no bond to the surface). Within the adsorbate 1 Cl–Cl bond opened. Within the slab 2 O–H bonds opened."}, "agreement": "The 2 functionals agree on the sign. They span 0.03 eV, or 6% of r²SCAN+rVV10's value.", "lower_product_from_another_start": {"about": "So in r²SCAN+rVV10 the whole adsorbate is at best metastable. The barrier to this wasn't calculated and may be high, and other products may lie lower.", "binding": "It is split into 2 × Cl (bonded to the surface's Ti). Within the adsorbate 1 Cl–Cl bond opened. Within the slab 3 Ti–N bonds opened.", "energy_from_the_same_zero_eV": {"r²SCAN+rVV10": -3.96, "rev-vdW-DF2": -3.43, "vdW-DF2": -4.3}}, "in_r²SCAN+rVV10": {"geometry": {"about": "A bond here is a distance within 0.4 Å of the sum of two covalent radii, or 0.3 Å with H.", "binding": "No atom of it is within bonding distance of the surface, and it has no ordinary hydrogen bond.", "pair_that_comes_nearest_to_a_bond_ang": {"adsorbate Cl to surface O": 2.42}, "height_of_its_lowest_Cl_over_the_outermost_O_ang": 2.37, "its_most_changed_bonds_free_and_adsorbed_ang": {"Cl–Cl": [[1.99, 2.07]]}, "largest_move_in_the_slab_but_for_H_ang": {"Ti": 0.02}, "shortest_distance_to_its_periodic_images_ang": 10.35}, "parts_of_the_energy_eV": {"straining_the_slab": 0.02, "straining_the_adsorbate": 0.06, "joining_the_two_in_those_shapes": -0.57}, "rVV10's_term_within_the_whole_eV": -0.15, "bader_charges_e": {"net_on_the_adsorbate's_atoms": -0.15}, "dipole_of_the_free_adsorbate_debye": 0.0, "work_function_clean_and_covered_eV": [3.53, 4.48], "vibrations": {"about": "Harmonic and unscaled. The slab is fixed. Modes against the surface are rough, and those under 100 cm⁻¹ aren't listed.", "free_per_cm": [554], "adsorbed_per_cm": [392, 118, 117], "change_of_zero_point_energy_on_adsorption_eV": 0.01}, "structure": {"about": "In Å, from the slab's nearest atom, with z along the outward normal.", "cell_ang": [[10.347, 0.0, 0.0], [-5.174, 8.961, 0.0], [0.0, 0.0, 27.0]], "adsorbate": ["Cl 0.41 -0.04 4.47", "Cl 0.20 -0.02 2.41"], "nearest_atoms_of_the_slab": ["O 0.00 0.00 0.00", "H 2.51 -1.46 1.08", "H 0.01 2.92 1.08", "H -2.55 -1.47 1.08", "O 2.58 -1.49 0.12", "O 2.58 1.49 -0.01", "O 0.00 2.98 0.12", "Ti 0.79 -1.50 -1.03", "Ti 0.91 1.44 -1.03", "O 0.00 -2.98 -0.01", "O -2.58 -1.49 0.12"]}}, "as_the_other_functionals_relaxed_it": {"rev-vdW-DF2": {"lattice_longer_by_percent": 0.1, "distance_from_its_Cl_to_O_ang": 2.42}}, "orbital_levels_from_the_vacuum_eV": {"about": "An empty level within 1.2 eV of the vacuum is left out.", "r²SCAN+rVV10": {"free_adsorbate": {"highest_filled": -7.58, "lowest_empty": -4.12}}}, "runs_below": "They are those on the slab with its adsorbate, and any that ran out of memory. The references' had like inputs, and are left out with their warnings. The first steps were stopped after six on purpose, which the DFT code can call a failure.", "run_times": ["relaxations with a learned potential, and not DFT (114 atoms): 35 s on one shared H100.", "search for poses with the learned potential PET-MAD-S 1.6.0 and D3 (114 atoms): 713 s on 16 vCPUs (AMD EPYC).", "r²SCAN+rVV10 first steps from several poses in the DFT code, 4 runs (114 atoms): 189 to 2,060 s each on 8 vCPUs (AMD EPYC, Intel Xeon).", "r²SCAN+rVV10 relaxation, 5 runs (114 atoms): 243 to 797 s each on 8 vCPUs (AMD EPYC, Intel Xeon).", "r²SCAN+rVV10 forces at displaced structures, for vibrations, in the DFT code, 2 runs (114 atoms): 706 to 744 s each on 8 vCPUs (AMD EPYC).", "r²SCAN+rVV10 single point, 4 runs (114 atoms): 454 to 1,462 s each on 8 vCPUs (AMD EPYC, Intel Xeon).", "rev-vdW-DF2 relaxation, 2 runs (114 atoms): 309 to 346 s each on 8 vCPUs (Intel Xeon).", "rev-vdW-DF2 single point, 2 runs (114 atoms): 98 to 104 s each on 8 vCPUs (AMD EPYC).", "vdW-DF2 relaxation, 2 runs (114 atoms): 679 to 1,133 s each on 8 vCPUs (AMD EPYC, Intel Xeon).", "vdW-DF2 single point, 2 runs (114 atoms): 118 to 126 s each on 8 vCPUs (AMD EPYC)."]}